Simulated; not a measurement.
{"formula": "MgCu4ZnAl2", "space_group": "P4/mmm", "property": "relaxed structure and formation energy", "method": {"name": "r²SCAN", "program": "dft", "known_error": "On alloys and other crystals with few anions or none in our tests, it missed measured formation enthalpies by 0.05 eV per atom and volumes by 1.5% on average. Its competing phases and elements may have used any of our builds. Put on one zero, their energies agreed within 0.13 meV per atom in nine of ten, but about one magnetic run in fifty ended in another state."}, "notes": ["A learned potential took the relaxation's first steps, and DFT finished it. No distortion of lower symmetry was looked for, except any that an order of spins or orbitals brings, so the crystal may be unstable against one.", "The hull is built from a list of measured and predicted phases of these elements, in the same method. Most of those were relaxed by a learned potential and then loosely by DFT, which in a few left the potential's cell as it was.", "In our tests the cohesive energies of 22 transition metals missed by 0.4 eV per atom on average, and a compound carries its elements' errors in proportion.", "The states at the Fermi level are averaged over about 0.1 eV.", "A label such as Al1 counts that element's sites, in the structure's order.", "The formation energy is relative to hcp Mg, fcc Cu, hcp Zn and fcc Al.", "Our list of phases has no other structure of this formula, so none was compared."], "structure": {"cell": {"a": 4.207, "c": 5.977}, "sites": [["Mg", "1a", 0, 0, 0], ["Cu", "4i", 0, 0.5, 0.2605], ["Zn", "1d", 0.5, 0.5, 0.5], ["Al", "1b", 0, 0, 0.5], ["Al", "1c", 0.5, 0.5, 0]], "relaxed_in": "r²SCAN", "before_relaxation": {"source": "a calculated one from the Open Quantum Materials Database", "space_group": "P4/mmm", "cell": {"a": 4.23, "c": 6.038}, "sites": [["Mg", "1a", 0, 0, 0], ["Cu", "4i", 0, 0.5, 0.258], ["Zn", "1d", 0.5, 0.5, 0.5], ["Al", "1b", 0, 0, 0.5], ["Al", "1c", 0.5, 0.5, 0]]}}, "values": {"formation_energy_eV_per_atom": -0.173, "energy_above_hull_meV_per_atom": 56, "cohesive_energy_eV_per_atom": 3.42, "band_gap_eV": 0.0, "states_at_fermi_level_per_eV_per_atom": 0.19, "unenhanced_sommerfeld_coefficient_mJ_per_K2_per_mol_of_atoms": 0.44, "density_g_per_cm3": 6.25, "volume_Å3_per_atom": 13.22, "magnetic_order": "none", "dimensions_of_bonding": 3, "is_polar": false, "nearest_neighbours_Å": {"Cu–Al": 2.54, "Cu–Zn": 2.54, "Mg–Cu": 2.62}, "neighbours": {"Mg": "8 Cu at 2.62 Å and 6 Al (4 at 2.97 and 2 at 2.99 Å)", "Cu": "2 Zn at 2.54 Å, 4 Al (2 at 2.54 and 2 at 2.62 Å), 2 Mg at 2.62 Å and 5 Cu (1 at 2.86 and 4 at 2.97 Å)", "Zn": "8 Cu at 2.54 Å and 6 Al (4 at 2.97 and 2 at 2.99 Å)", "Al1": "8 Cu at 2.54 Å, 4 Zn at 2.97 Å and 2 Mg at 2.99 Å", "Al2": "8 Cu at 2.62 Å, 4 Mg at 2.97 Å and 2 Zn at 2.99 Å"}, "lowest_mixture_of_other_formulas": [{"formula": "Cu9Al4", "space_group": "P-43m", "share_of_atoms": 0.483, "formation_energy_eV_per_atom": -0.23, "structure_is_from": "the Materials Project"}, {"formula": "Mg2Cu6Al5", "space_group": "Pm-3", "share_of_atoms": 0.264, "formation_energy_eV_per_atom": -0.255, "structure_is_from": "the Materials Project"}, {"formula": "Mg2CuZn3", "space_group": "R-3m", "share_of_atoms": 0.243, "formation_energy_eV_per_atom": -0.198, "structure_is_from": "Alexandria"}, {"formula": "MgCuZn", "space_group": "Imma", "share_of_atoms": 0.01, "formation_energy_eV_per_atom": -0.208, "structure_is_from": "the Materials Project"}], "energy_above_that_mixture_meV_per_atom": 56}, "notes_on_the_results": {"notes": ["No lower state came from starting with parallel spins."]}, "run_times": {"relaxation_and_ground_state": ["The learned potential PET-MAD, first guess at the structure, which DFT may not use (8 atoms): 13 s on 4 vCPUs (AMD EPYC).", "r²SCAN single point, 5 runs (8 atoms): from 7 s (294 k-points, light settings) to 13 s (810 k-points) on 4 vCPUs (AMD EPYC), summing to 49 s.", "r²SCAN relaxation (8 atoms, 392 k-points, 5 steps): 14 s on 4 vCPUs (AMD EPYC).", "r²SCAN relaxation (8 atoms, 810 k-points, 7 steps): 10 s on 16 vCPUs (AMD EPYC).", "r²SCAN single point with band energies (8 atoms, 400 k-points, bands at 207 k-points): 14 s on 4 vCPUs (AMD EPYC).", "Together these used 8.7 vCPU-minutes."]}}